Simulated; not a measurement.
{"material": "amorphous InGaZnO₄", "defect": "Se in place of Ga", "method": "These results are calculated by density functional theory, in the hybrid HSE06 unless a key names another functional. The film is modelled by 6 periodic cells, with no surface, which were chosen from 8 for a low energy and a wide gap. First the learned potential PET-MAD-S 1.6 quenched them from the melt at about 60 K/ps, with springs to keep hot anions from pairing. r²SCAN then aged each by keeping whichever of over 100 local disturbances lowered it, and r²SCAN+rVV10 relaxed it to zero stress. Plain r²SCAN then relaxed its atoms once more. Each site is a random Ga atom of a cell. The film only relaxes about the defect, and isn't melted or annealed with it, so an impurity that was there during growth may be bonded otherwise. Our plane-wave PAW DFT code relaxed each charge at fixed volume and spin, first in r²SCAN (500 eV) from distorted starts and from the neighbouring charges' structures, and then in HSE06 (450 eV) from the best of those, at the k-point (¼, ¼, ¼), with Γ too for the band edges. Spin–orbit coupling and zero-point motion are left out. Charged cells have Kumagai and Oba's correction, and vertical levels that of Gake et al., both in our own code, with the film's dielectric constants from perturbation theory in r²SCAN, at Γ in one to three of its cells.", "known_error": "In our tests, mostly on vacancies, H and main-group guests in oxides and nitrides, a site's thermodynamic level in HSE06 moved by 0.05 eV in VASP at the same structures (root mean square), by 0.2 in a cell four times as large, and by 0.2 with 60% more starts, which moved a mean of six sites by 0.1. Most hardly moved, and a few by 1 eV or more. Those starts moved HSE06's vertical levels by 0.4 eV, and formation energies in both HSE06 and r²SCAN by 0.2, apart from two sites in Si₃N₄. Where we compared them, HSE06's gaps of such cells lay from about 1.5 eV under measured ones (SiO₂ and AlN) to about 1 over (Nb₂O₅), so whether a level near an edge is in a real film's gap isn't settled.", "check_against_measurements": "In HSE06, eleven vertical levels in amorphous oxides were 0.9 eV from measured absorption, photoemission and detrapping energies (root mean square), which misses our bar of 0.6, though an absorption also has the attraction that these leave out. The error in a change was 1.2 eV, against 2.1 for predicting none. HSE06's thermodynamic levels in two silicate glasses failed against redox potentials in melts: under 80% of pairs were in order, and changes were worse than predicting none. A melt compensates each charge and these cells don't, and the errors follow the defect's charge, by about 1 eV for each unit.", "definitions": "A level is the Fermi level at which two relaxed charges are equal in energy, whatever barrier lies between them. A vertical level keeps the atoms of its first charge, and has no attraction between electron and hole. Each method's edges are its own highest filled and lowest empty levels of the same cell with nothing added. They can be tail states, and they and the film's own traps can lie on the miscoordinated atoms that a fast quench leaves. U is the level at which a charge gains an electron less that at which it loses one. It is given only at sites where every carrier is on or beside the defect, and the spin on the Se changes in both steps with no bond between anions made or broken, so its mean needn't be the difference of the mean levels. A carrier counts as spread if under about half of it lies in a sphere of 15 atoms' volume. So small a cell can't hold a shallow, hydrogen-like state. A state with no unpaired electron is spin-restricted. Each method has its own state of each charge, which is the lowest that it found, except that one with a spread carrier has to be 0.7 eV lower to count, and one with a carrier trapped elsewhere 0.5 eV. Charges that weren't tried can be lower, as the film itself can trap further carriers. A bond is any contact within 0.45 Å of the covalent radii's sum that no third atom bridges at over 80°. Formation energies have the Fermi level at the method's own valence edge, and exchange atoms with trigonal Se and α-Ga. They leave out what the glass itself gained, where undoing the defect shows a gain. If the Se held all the change, its formal valence would be the charge plus 3. An atom's spin or share is that in its Voronoi cell.", "charges_tried": ["+3", "+2", "+1", "0"], "site": "4 of 6", "place_angstrom": [2.34, 6.7, 9.95], "bonds_of_the_Ga_that_was_there_in_r2scan": "O at 1.89, O at 1.91, O at 1.96, O at 1.97, O at 1.97 Å", "the_host_cells_atoms_by_number_of_bonds_in_r2scan": {"Ga": {"4": 9, "5": 5, "6": 1}, "In": {"5": 5, "6": 10}, "O": {"3": 24, "4": 36}, "Zn": {"4": 11, "5": 4}}, "structure_before_relaxing_made_from_the_r2scan_host": {"lattice_angstrom": [[10.903, -0.011, -0.027], [-0.012, 10.698, -0.102], [-0.027, -0.1, 10.955]], "positions_angstrom": {"Ga1": [5.69, 5.49, 4.15], "Ga2": [9.83, 1.01, 4.79], "Ga3": [9.52, 4.23, 11.1], "Ga4": [4.11, -0.54, 3.29], "Ga5": [3.78, 9.61, 0.17], "Ga6": [9.78, 8.36, 5.24], "Ga7": [8.16, 7.44, -0.08], "Ga8": [10.02, 4.22, 5.88], "Ga9": [1.46, 1.82, 6.13], "Ga10": [1.55, 4.39, 7.52], "Ga11": [-0.01, 6.71, 0.47], "Ga12": [7.14, 2.9, 5.71], "Ga13": [5.01, 8.21, 5.47], "Ga14": [5.27, 1.11, 8.09], "In15": [8.59, 1.51, 8.51], "In16": [2.72, 9.09, 8.07], "In17": [6.26, 4.55, 12.26], "In18": [7.21, 10.22, 10.59], "In19": [3.75, 6.66, 1.92], "In20": [1.58, 0.93, 1.96], "In21": [7.14, 10.53, 5.3], "In22": [9.68, 1.56, 0.81], "In23": [7.26, 4.57, 8.95], "In24": [11.16, 9.44, 10.3], "In25": [0.88, 8.36, 2.6], "In26": [9.12, 5.59, 3.28], "In27": [4.13, 5.8, 7.1], "In28": [4.2, 4.17, -1.23], "In29": [3.87, 2.98, 3.33], "O30": [9.85, 7.59, 10.16], "O31": [3.21, 2.49, 10.66], "O32": [10.76, 5.06, 7.33], "O33": [8.02, 0.63, 1.49], "O34": [9.54, 3.87, 1.92], "O35": [7.96, 1.67, 4.49], "O36": [6.08, 3.6, 10.45], "O37": [9.01, 0.54, 6.68], "O38": [3.69, 0.23, 8.37], "O39": [5.23, 7.38, 3.78], "O40": [9.3, 10.7, 9.89], "O41": [10.69, 9.85, 1.39], "O42": [1.63, 2.57, 7.81], "O43": [3.7, 7.79, 6.78], "O44": [4.45, 4.93, 2.85], "O45": [3.91, 9.66, 4.97], "O46": [2.21, 10.51, 0.02], "O47": [7.72, 8.63, 1.25], "O48": [5.56, 3.63, 4.93], "O49": [2.52, 4.99, 6.0], "O50": [9.61, 8.48, 7.1], "O51": [2.04, 9.99, 3.12], "O52": [8.32, 4.37, 5.25], "O53": [5.74, 2.71, 2.07], "O54": [2.07, 6.73, 3.03], "O55": [0.3, 5.04, -0.19], "O56": [-0.04, 4.95, 4.36], "O57": [3.71, 8.11, 9.82], "O58": [3.05, 5.4, 11.16], "O59": [10.59, 1.43, 3.07], "O60": [8.25, 6.23, 7.98], "O61": [0.65, 8.06, 4.85], "O62": [8.11, 5.48, 10.88], "O63": [6.79, 0.59, 8.94], "O64": [1.24, 7.59, 8.7], "O65": [5.65, 6.68, 0.85], "O66": [0.68, 2.01, 0.3], "O67": [3.73, 1.06, 2.41], "O68": [1.96, 3.17, 2.44], "O69": [5.79, 6.15, 5.9], "O70": [6.55, 8.85, 6.33], "O71": [7.79, 3.18, 7.49], "O72": [5.41, 5.67, 8.77], "O73": [10.7, 2.55, 5.58], "O74": [2.7, 5.26, 8.66], "O75": [1.02, 10.36, 8.58], "O76": [4.71, 2.93, 8.02], "O77": [8.9, 2.84, 10.13], "O78": [7.13, 5.43, 2.98], "O79": [0.73, 0.15, 5.84], "O80": [7.06, 8.27, 9.62], "O81": [9.15, 9.87, 4.26], "O82": [2.93, 2.13, 5.09], "O83": [6.08, 10.27, 3.39], "O84": [8.66, 7.05, 4.75], "O85": [10.09, 7.01, 2.05], "O86": [5.94, 1.32, 6.31], "O87": [4.17, 8.82, 1.79], "O88": [1.47, 7.77, 0.44], "O89": [5.23, 10.69, 0.02], "Zn90": [7.69, 8.19, 7.76], "Zn91": [10.29, 6.86, 8.16], "Zn92": [1.55, 6.1, 4.72], "Zn93": [0.2, 3.35, 3.21], "Zn94": [1.78, 3.77, 0.58], "Zn95": [10.51, 10.23, 7.29], "Zn96": [5.43, 7.18, 9.97], "Zn97": [4.33, 2.7, 6.2], "Zn98": [8.96, 9.74, 2.29], "Zn99": [1.98, 9.57, 5.04], "Zn100": [7.74, 6.07, 6.13], "Zn101": [6.83, 1.35, 2.84], "Zn102": [2.18, 1.23, 9.48], "Zn103": [4.72, 1.74, 0.7], "Zn104": [6.16, 8.3, 2.34], "Se105": [2.34, 6.7, 9.95]}}, "gap_in_hse06_ev": 2.78, "gap_in_r2scan_ev": 1.63, "levels": [{"charges": "+3/+2", "above_valence_edge_in_hse06_ev": 1.23, "below_conduction_edge_in_hse06_ev": 1.56, "above_valence_edge_in_r2scan_ev": 0.2}, {"charges": "+2/+1", "above_valence_edge_in_hse06_ev": 0.71, "below_conduction_edge_in_hse06_ev": 2.07, "above_valence_edge_in_r2scan_ev": -0.1}, {"charges": "+1/0", "above_valence_edge_in_hse06_ev": 2.92, "below_conduction_edge_in_hse06_ev": -0.13, "above_valence_edge_in_r2scan_ev": 1.97, "notes_on_hse06": ["Here it lies above the conduction edge, so charge 0 is at best metastable."]}, {"charges": "+3/+1", "above_valence_edge_in_hse06_ev": 0.97, "below_conduction_edge_in_hse06_ev": 1.82, "above_valence_edge_in_r2scan_ev": 0.05}], "vertical_levels": [{"from_charge": "+2", "to_charge": "+3", "above_valence_edge_in_hse06_ev": -0.31, "below_conduction_edge_in_hse06_ev": 3.1, "notes_on_hse06": ["Here it lies within the valence band."]}, {"from_charge": "+2", "to_charge": "+1", "above_valence_edge_in_hse06_ev": 2.25, "below_conduction_edge_in_hse06_ev": 0.54}, {"from_charge": "+1", "to_charge": "+2", "above_valence_edge_in_hse06_ev": -0.39, "below_conduction_edge_in_hse06_ev": 3.17, "notes_on_hse06": ["Here it lies within the valence band."]}, {"from_charge": "0", "to_charge": "+1", "above_valence_edge_in_hse06_ev": 0.94, "below_conduction_edge_in_hse06_ev": 1.85}], "u_by_charge_in_hse06_ev": {"+2": -0.52, "+1": 2.21}, "gained_by_the_glass_itself_in_hse06_ev": 0.69, "gained_by_the_glass_itself_in_r2scan_ev": 0.68, "states_in_hse06": [{"charge": "+3", "unpaired_electrons": 0, "lowest_of_the_charges_tried_at_fermi_levels": "below 0.97 eV", "formation_energy_in_r2scan_ev": 2.41, "correction_included_in_hse06_ev": 1.25, "bonds_of_the_added_Se": "O at 1.67, O at 1.71, O at 1.73, O at 1.76, O at 1.88 Å", "unpaired_electrons_tried_in_either_method": [0, 2], "starts": {"HSE06": 2, "r²SCAN": 23}, "largest_force_ev_per_angstrom": 0.034, "relaxed_positions_of_atoms_that_moved_over_0.15_angstrom": {"Ga3": [9.82, 5.28, 11.59], "Ga7": [8.3, 7.65, -0.1], "Ga10": [1.68, 4.45, 7.46], "Ga11": [1.95, 3.47, 0.62], "In15": [8.46, 1.48, 8.38], "In16": [2.88, 9.05, 8.15], "In17": [6.4, 4.44, 12.18], "In19": [3.85, 6.69, 2.03], "In20": [1.49, 0.63, 2.17], "In22": [9.57, 2.06, 0.5], "In23": [7.54, 4.58, 8.99], "In24": [11.01, 9.52, 10.32], "In25": [0.76, 8.04, 2.39], "In26": [9.07, 5.65, 3.44], "In28": [4.51, 4.2, -1.16], "O30": [9.8, 7.89, 9.95], "O31": [3.39, 2.61, 10.75], "O32": [10.77, 4.81, 7.43], "O33": [8.11, 0.88, 1.41], "O34": [9.77, 3.87, 1.66], "O36": [6.39, 3.48, 10.38], "O40": [9.35, 10.97, 9.92], "O41": [10.78, 9.71, 1.42], "O42": [1.47, 2.61, 7.86], "O44": [4.27, 4.92, 3.06], "O46": [2.19, 10.64, 0.11], "O47": [7.78, 8.8, 1.27], "O49": [2.61, 5.14, 6.1], "O51": [2.1, 9.62, 3.01], "O55": [0.12, 5.37, -0.82], "O57": [3.81, 8.26, 9.81], "O58": [2.24, 5.22, 11.41], "O61": [0.53, 7.95, 4.71], "O62": [8.12, 5.69, 10.93], "O64": [1.25, 7.07, 8.69], "O65": [5.04, 5.97, 0.46], "O66": [0.69, 2.43, -0.26], "O67": [3.65, 1.0, 2.56], "O68": [1.9, 2.97, 2.35], "O74": [2.59, 5.09, 9.02], "O75": [1.07, 10.06, 8.59], "O77": [9.09, 3.09, 9.68], "O82": [2.87, 2.31, 5.18], "O84": [8.5, 7.16, 4.69], "O85": [10.03, 6.7, 1.89], "O87": [4.34, 8.78, 1.72], "O88": [1.52, 7.63, 0.18], "Zn91": [10.13, 6.89, 8.23], "Zn94": [-0.02, 3.41, -1.89], "Zn98": [9.06, 10.07, 2.23], "Zn99": [1.95, 9.38, 4.94], "Zn103": [4.69, 1.68, 0.89], "Zn104": [6.36, 8.54, 2.53], "Se105": [1.56, 6.2, 10.12]}}, {"charge": "+2", "unpaired_electrons": 1, "carriers": "on or beside the defect", "formation_energy_in_r2scan_ev": 2.6, "correction_included_in_hse06_ev": 0.56, "bonds_of_the_added_Se": "O at 1.68, O at 1.78, O at 1.79, O at 1.88 Å", "atoms_with_most_spin": [{"atom": "O58", "spin": 0.28, "from_the_added_atom_angstrom": 1.9, "bonds": "Ga at 1.86, Se at 1.88, In at 2.52 Å"}, {"atom": "Se105", "spin": 0.25}, {"atom": "O64", "spin": 0.22, "from_the_added_atom_angstrom": 1.8, "bonds": "Se at 1.79, Zn at 2.03, In at 2.34 Å"}], "unpaired_electrons_tried_in_either_method": [1], "starts": {"HSE06": 2, "r²SCAN": 30}, "largest_force_ev_per_angstrom": 0.015, "relaxed_positions_of_atoms_that_moved_over_0.15_angstrom": {"Ga3": [9.88, 5.38, 11.6], "Ga7": [8.25, 7.68, -0.09], "Ga10": [1.78, 4.31, 7.4], "Ga11": [1.97, 3.54, 0.62], "Ga14": [5.26, 0.93, 8.08], "In15": [8.45, 1.53, 8.4], "In16": [2.76, 8.96, 8.19], "In17": [6.38, 4.48, 12.19], "In19": [3.84, 6.71, 2.07], "In20": [1.48, 0.69, 2.17], "In22": [9.55, 2.14, 0.51], "In23": [7.55, 4.63, 9.02], "In24": [10.98, 9.59, 10.36], "In25": [0.72, 8.11, 2.43], "In26": [9.05, 5.65, 3.45], "In28": [4.53, 4.08, -1.3], "O30": [9.71, 8.01, 9.93], "O31": [3.36, 2.6, 10.73], "O32": [10.86, 4.74, 7.45], "O33": [8.08, 0.95, 1.41], "O34": [9.77, 3.95, 1.67], "O36": [6.38, 3.49, 10.41], "O40": [9.33, 11.05, 9.96], "O42": [1.5, 2.49, 7.87], "O44": [4.23, 4.94, 3.13], "O46": [2.18, 10.7, 0.11], "O47": [7.75, 8.85, 1.27], "O51": [2.07, 9.69, 3.04], "O55": [0.19, 5.55, -0.79], "O58": [2.3, 5.27, 11.53], "O61": [0.51, 7.97, 4.73], "O62": [8.16, 5.72, 10.95], "O63": [6.81, 0.42, 8.87], "O64": [1.23, 7.25, 8.66], "O65": [5.17, 6.14, 0.59], "O66": [0.66, 2.57, -0.24], "O67": [3.66, 1.02, 2.57], "O68": [1.89, 2.98, 2.35], "O72": [5.56, 5.61, 8.74], "O74": [2.84, 4.97, 8.74], "O75": [1.03, 10.14, 8.62], "O76": [4.62, 2.69, 8.07], "O77": [9.08, 3.16, 9.68], "O80": [6.94, 8.32, 9.7], "O82": [2.89, 2.24, 5.19], "O84": [8.49, 7.16, 4.72], "O85": [10.0, 6.77, 1.94], "O88": [1.33, 7.79, 0.28], "Zn90": [7.66, 8.31, 7.86], "Zn91": [10.15, 6.96, 8.28], "Zn94": [0.0, 3.56, -1.85], "Zn98": [9.02, 10.14, 2.24], "Zn99": [1.94, 9.36, 4.96], "Zn103": [4.67, 1.69, 0.89], "Zn104": [6.31, 8.56, 2.52], "Se105": [1.65, 6.42, 10.2]}}, {"charge": "+1", "unpaired_electrons": 0, "carriers": "on or beside the defect", "lowest_of_the_charges_tried_at_fermi_levels": "above 0.97 eV", "formation_energy_in_r2scan_ev": 2.51, "correction_included_in_hse06_ev": 0.17, "bonds_of_the_added_Se": "O at 1.69, O at 1.71, O at 1.83 Å", "other_minima": [{"uncorrected_energy_over_this_in_hse06_ev": 0.23, "unpaired_electrons": 0}, {"uncorrected_energy_over_this_in_hse06_ev": 0.41, "unpaired_electrons": 0}], "unpaired_electrons_tried_in_either_method": [0, 2], "starts": {"HSE06": 3, "r²SCAN": 46}, "largest_force_ev_per_angstrom": 0.02, "relaxed_positions_of_atoms_that_moved_over_0.15_angstrom": {"Ga3": [9.93, 5.42, 11.59], "Ga7": [8.25, 7.69, -0.13], "Ga10": [1.76, 4.32, 7.31], "Ga11": [2.14, 3.48, 0.61], "In20": [1.47, 0.69, 2.18], "In22": [9.58, 2.18, 0.52], "In23": [7.48, 4.63, 9.03], "In24": [10.98, 9.62, 10.35], "In25": [0.7, 8.14, 2.39], "In26": [9.06, 5.62, 3.43], "In28": [4.38, 4.11, -1.22], "O30": [9.71, 8.03, 9.89], "O31": [3.34, 2.33, 10.6], "O32": [10.84, 4.77, 7.45], "O33": [8.08, 0.98, 1.39], "O34": [9.75, 4.01, 1.7], "O36": [6.3, 3.57, 10.44], "O40": [9.38, 11.09, 9.95], "O44": [4.19, 4.96, 3.23], "O46": [2.12, 10.67, 0.13], "O47": [7.73, 8.86, 1.23], "O49": [2.6, 5.12, 5.91], "O51": [2.04, 9.68, 3.04], "O54": [1.93, 6.56, 2.76], "O55": [0.38, 5.54, -0.66], "O58": [3.21, 4.84, 11.44], "O61": [0.55, 7.94, 4.68], "O62": [8.21, 5.73, 10.9], "O64": [1.22, 7.31, 8.62], "O66": [0.67, 2.67, -0.18], "O67": [3.66, 1.0, 2.56], "O68": [1.92, 2.94, 2.35], "O74": [2.82, 4.98, 8.61], "O75": [1.07, 10.18, 8.6], "O77": [9.09, 3.2, 9.69], "O78": [7.1, 5.24, 3.02], "O82": [2.89, 2.24, 5.19], "O85": [9.95, 6.82, 1.93], "O88": [1.28, 7.92, 0.22], "Zn91": [10.15, 6.97, 8.25], "Zn92": [1.59, 6.06, 4.56], "Zn94": [0.04, 3.69, -1.77], "Zn98": [8.96, 10.11, 2.24], "Zn99": [1.96, 9.36, 4.95], "Zn102": [2.29, 1.14, 9.39], "Zn103": [4.69, 1.66, 0.86], "Se105": [1.74, 6.61, 10.1]}}, {"charge": "0", "unpaired_electrons": 1, "carriers": "on or beside the defect", "formation_energy_in_r2scan_ev": 4.48, "bonds_of_the_added_Se": "O at 1.70, O at 1.73 Å", "shortest_new_or_shortened_unbridged_contacts_between_the_films_cations": ["Zn94–Zn102 at 2.85 Å"], "atoms_with_most_spin": [{"atom": "Se105", "spin": 0.59}, {"atom": "O88", "spin": 0.13, "from_the_added_atom_angstrom": 1.7, "bonds": "Se at 1.70, In at 2.25, In at 2.37 Å"}], "unpaired_electrons_tried_in_either_method": [1], "starts": {"HSE06": 1, "r²SCAN": 36}, "largest_force_ev_per_angstrom": 0.024, "relaxed_positions_of_atoms_that_moved_over_0.15_angstrom": {"Ga3": [10.01, 5.11, 11.59], "Ga7": [8.46, 7.6, -0.1], "Ga11": [2.17, 3.87, 0.72], "In15": [8.45, 1.48, 8.42], "In19": [3.89, 6.63, 2.03], "In20": [1.42, 0.76, 1.97], "In22": [9.42, 2.03, 0.66], "In23": [7.56, 4.61, 9.02], "In24": [10.96, 9.7, 10.33], "In25": [0.74, 8.13, 2.3], "In27": [4.17, 5.88, 7.24], "In28": [4.42, 4.11, -1.22], "In29": [3.77, 2.99, 3.45], "O30": [9.94, 7.88, 9.9], "O33": [7.98, 0.85, 1.47], "O36": [6.36, 3.55, 10.44], "O40": [9.15, 10.85, 9.9], "O42": [1.38, 2.65, 7.94], "O44": [4.11, 5.01, 3.37], "O46": [2.33, 10.62, 0.07], "O47": [7.84, 8.75, 1.25], "O49": [2.53, 5.15, 6.0], "O51": [2.02, 9.75, 2.94], "O53": [5.55, 2.82, 2.11], "O54": [1.99, 6.58, 2.73], "O55": [0.64, 4.51, -0.14], "O57": [3.96, 8.32, 9.74], "O58": [3.54, 4.96, 11.51], "O61": [0.55, 7.98, 4.6], "O62": [8.39, 5.62, 10.8], "O63": [6.74, 0.44, 8.88], "O64": [1.4, 7.45, 8.56], "O66": [0.47, 1.71, 0.18], "O67": [3.59, 1.07, 2.58], "O72": [5.55, 5.63, 8.83], "O74": [2.85, 5.04, 8.67], "O76": [4.68, 2.78, 8.1], "O77": [9.19, 3.0, 9.73], "O78": [7.06, 5.21, 3.03], "O82": [2.84, 2.29, 5.26], "O84": [8.55, 7.12, 4.65], "O85": [10.04, 6.66, 1.79], "O88": [1.54, 8.12, 0.2], "Zn92": [1.62, 6.04, 4.52], "Zn94": [0.25, 3.0, -1.4], "Zn98": [8.96, 10.05, 2.28], "Zn99": [1.88, 9.48, 4.85], "Zn102": [2.39, 1.04, 9.54], "Zn103": [4.54, 1.7, 0.87], "Se105": [1.81, 6.74, 10.08]}}]}